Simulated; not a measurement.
{"formula": "La2ReOs2B5", "space_group": "C2", "property": "optical response and colour of a metal", "method": {"name": "r²SCAN", "program": "dft", "known_error": "In our tests on 21 metals, its reflectance near 633 nm missed the measured one by 4 percentage points in the median, but by 19 to 28 in copper, TiN and AuAl₂, and in an earlier test by 38 in VN."}, "notes": ["The spectrum is that of independent particles, without local fields or spin–orbit coupling. The free electrons' damping isn't calculated, but taken as 0.1 eV. The transitions between bands are smeared by 0.1 eV, and their lifetimes, which would smooth peaks and dips, are left out.", "A reflectance is a flat surface's at normal incidence, and the colour is that of its mirror reflection in daylight. They and ε are means over polarisations. The film is free-standing and has that mean ε, and the sunlight is AM1.5G. The sphere is far smaller than the wavelength, and a value for a range is a mean over photon energy.", "r²SCAN misplaces the f levels of La, so the transitions from or to them are unreliable.", "The lowest plasmon is taken as the first energy at which ε₁ rises through zero with an ε₂ under 2, or under 5 if that zero is sharp. The strongest peak of energy loss can lie far higher. Over 8 eV ε₁ often grazes zero, so the plasmon can be many eV wide, and another zero could have counted. Its energy hasn't been tested against measurement."], "values": {"unscreened_plasma_energy_of_free_electrons_eV": 2.19, "least_unscreened_plasma_energy_over_polarisations_eV": 1.63, "polarisation_of_plasmon_and_onset": "in the direction in which the crystal conducts best", "lowest_plasmon_eV": 15.67, "interband_onset_eV": null, "reflectance_percent": {"450 nm": 44, "550 nm": 47, "633 nm": 47, "650 nm": 47}, "permittivity_at_633_nm": {"ε1": 9.6, "ε2": 17}, "interband_ε2": {"0.5 eV": 23, "0.75 eV": 24, "1 eV": 19, "1.25 eV": 19, "1.5 eV": 20, "2 eV": 17, "3 eV": 15, "5 eV": 10}, "colour_CIELAB": {"L*": 74, "a*": -1, "b*": 3, "C*": 3}, "sunlight_absorbed_by_an_opaque_piece_percent": 52, "daylight_through_a_10_nm_film_percent": 25, "width_of_hyperbolic_range_eV": 0.0, "absorption_of_a_small_sphere_in_water_um2_per_um3": {"400 to 700 nm": 11, "700 to 1350 nm": 3.9}, "mean_interband_ε2_from_800_to_2500_nm": 21}, "structure": {"cell": {"a": 10.828, "b": 4.11, "c": 8.104, "beta": 125.31}, "sites": [["La", "4c", 0.1663, 0, 0.7608], ["Re", "2a", 0, 0.2246, 0], ["Os", "4c", 0.1326, 0.49, 0.4055], ["B", "2b", 0, 0.4963, 0.5], ["B", "4c", 0.0279, 0.731, 0.1209], ["B", "4c", 0.1437, 0.0043, 0.3144]], "relaxed_in": "r²SCAN", "starting_structure": "a calculated one from the Open Quantum Materials Database"}, "ground_state": {"method": "r²SCAN", "program": "dft", "energy_above_hull_meV_per_atom": 0, "magnetic_order": "none"}, "notes_on_the_results": {"notes": ["The free electrons' plasma energy is 2.19 eV (2.6 at 5° from a, 2.2 along b and 1.6 nearly perpendicular to the ab plane). The plasmon is given for light polarised in the direction in which the crystal conducts best. That polarisation's ε₁ first rises through zero at 0.37 eV, but with an ε₂ of 28 that is too damped to count as a plasmon. The lowest zero that is sharp, or has little loss, is the plasmon at 15.67 eV.", "Up to 8 eV, the mean ε₂ of the transitions between bands has a local peak of 25 at 0.7 eV. For light polarised in the direction in which the crystal conducts best, the ε₂ of the transitions between bands is already over 1 at 0.3 eV, the lowest energy that is looked at, so no onset is given. A clear window, in which it stays under 1 just above the plasmon, is looked for only where the plasmon lies under 5 eV.", "At 633 nm, depending on the polarisation, the reflectance runs from 45 to 51%, a contrast of 6 points.", "The absorption of a small sphere of it in water has no strong, clear peak between 0.5 and 5 eV, but rises to 44 μm² per μm³ by 5 eV. The sphere's plasmon needs ε₁ near −3.5 and a small ε₂.", "From 5.04 eV to 6.21 eV, ε₁ is negative for one polarisation and positive for another, and that is the widest of several such stretches. But to count as hyperbolic it has to be larger in size than ε₂ in both, and no such range is 0.05 eV wide. Within that stretch it comes nearest at 5.52 eV, where ε is −0.71 + 9.1i at 20° from a and 0.70 + 9.1i at 55° from c."]}, "run_times": {"this_property": ["r²SCAN single point with independent-particle optics (10 atoms, 450 k-points, 128 bands, k·p interpolation between the k-points): 55 s on 16 vCPUs (Intel Xeon)."]}}